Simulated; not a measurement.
{"material": "HfO2 with Ce on 6.25% of the cation sites, as a (001) film at -1% biaxial strain", "series": ["Fluorite oxides with 2 Ce on cation sites, in a cell of 32 formula units, as a (001) film at -1% strain: the host changes", "HfO2 with 2 X on cation sites, in a cell of 32 formula units, as a (001) film at -1% strain: the element X changes", "HfO2 with 2 Ce on cation sites, in a cell of 32 formula units, as a (001) film: the strain changes"], "method": "Plane-wave PAW DFT in our DFT code, with static nuclei, in a neutral periodic cell of 32 formula units, Hf30Ce2O64. Structures were searched with the learned potential PET-MAD, which also proposed the steps, and relaxed on r²SCAN+rVV10's forces at the k-point (¼, ¼, ¼). Values in r²SCAN, PBEsol and LDA are each relaxed again in that functional, on its own lattice, and HSE06's are single points on the r²SCAN+rVV10 structures. Energies, gaps and charges are taken on four k-points that include Γ, after a search for lower electronic states, which also tries spin in the main method, and in the others if the gap is narrow. A gap is between the last filled and the first empty level there, a defect's included. The smooth cutoff is centred at 570 eV, or 510 eV in HSE06. The film is a bulk cell with no surfaces, whose plane is held at this strain from the same composition's stress-free polar phase (positive is tensile). It can stretch and shear out of that plane. The polar phase's long axis is a, its polar and spacer layers alternate along b, and its polar axis is c. Space groups are those of the pure oxides. The starting state was tested for a plateau by relaxing its atoms further, towards 0.001 eV/Å, and then its cell if they moved, and any fall of over 0.5 meV per formula unit was kept. The reversed states and any minimum on a route weren't tested so. The cations are in one fixed quasi-random arrangement. Coordinations are Hoppe's effective ones, with their weighted bond lengths. The dopants' and vacancies' sites aren't searched again in the reversed state, so it can differ in energy. Uniform reversal is a climbing elastic band on which the rows of anions along c are held in step, as is the ions' net shift along a and b. The atoms are otherwise free. A barrier is its top over the starting state. That top wasn't tested for a second unstable direction, so a lower way may lie beside it. The polarisation is half the charge that a reversal moves along c, by Berry phases. Those phases, and the images' and the reversed state's energies, are at (¼, ¼, ¼). The steepest slope is the field along c at which the band's own path would run downhill throughout. Nothing is relaxed in a field, so it only estimates the intrinsic coercive field. Real films switch by nuclei and moving walls, at lower fields. The free path holds no atoms, and its barrier depends on the cell's size. It was searched with PET-MAD, on which its way between the saddles rests. The other methods have only the saddle that is highest in the main one.", "known_errors": ["The checks against measurements give mean differences, for r²SCAN+rVV10 unless another method is named. Our marks were set beforehand. A value's is in brackets, and changes between compositions or stresses have to be within 50% of their size, with 80% going the right way.", "The polarisation by the tetragonal route, against spontaneous ones inferred from Y-doped HfO2 films: 12% off on 3 values (mark 20%). This met our marks.", "That polarisation, against √3 times the remanent one of (111) HfO2 films with Ce, Y or Zr: 2.1 times as large on 5 values (mark 20%); the changes are 46% off; 2 of 2 go the right way. This missed our marks. A remanent value counts only the part of a film that is polar and switches.", "The steepest slope of a uniform reversal's energy against its polarisation, on the route where it's least, against the coercive fields along c of (111) HfO2 films with Ce, Y or Zr: 7.7 times as large on 5 values (mark 50%). This missed our marks. Films switch by nuclei and moving walls.", "Barriers have no measured values. Other dopants weren't checked, nor the effects of vacancies or strain.", "VASP's r²SCAN+rVV10 differs by 4% on 22 barriers (of 74 meV per formula unit on average).", "In undoped crystals, on 24 barriers (of 106 meV per formula unit on average), the differences from the RPA are 5% for r²SCAN+rVV10, 7% for r²SCAN, 5% for PBEsol, 9% for LDA and 12% for HSE06.", "The free path is searched twice, the second time harder, and the lower sound one is kept. ", "Our DFT code warns that the Berry phases' mesh is coarse, but 2×2×4 k-points changed 15 polarisations by 0.3% at most.", "Another quasi-random arrangement of the dopants changed 48 uniform barriers by 11% on average, and 37 meV per formula unit at most."], "starting_state": {"r²SCAN+rVV10": {"a_b_c_A": [5.199, 4.996, 5.107], "angles_deg": [89.7, 90.0, 90.0], "volume_per_cation_site_A3": 33.16, "by_element": {"Ce": {"coordination": 6.7, "bond_A": 2.252, "bader_charge_e": 2.41}, "Hf": {"coordination": 6.8, "bond_A": 2.126, "bader_charge_e": 2.73}, "O": {"coordination": 3.4, "bond_A": 2.13, "bader_charge_e": -1.35}}, "mean_anion_shifts_from_fluorite_A": {"tetragonal_along_a": 0.341, "polar_along_c": 0.286, "antipolar_along_c": 0.287}, "mean_stress_in_the_plane_GPa": -4.9}, "gap_eV": {"r²SCAN+rVV10": 2.44, "HSE06": 4.09}}, "uniform_reversal": {"by the tetragonal structure": {"motion": "The threefold oxygens go back through their fluorite sites, and the same layers end polar.", "barrier_meV_per_formula_unit": {"r²SCAN+rVV10": 74.4, "r²SCAN": 74.3, "PBEsol": 66.8, "LDA": 63.6, "HSE06": 67.9}, "polarisation_uC_per_cm2": {"r²SCAN+rVV10": 54.6, "r²SCAN": 52.8, "PBEsol": 54.6, "LDA": 56.4}, "steepest_slope_as_a_field_there_and_back_MV_per_cm": {"r²SCAN+rVV10": [17.1, 16.5], "r²SCAN": [16.9, 16.3], "PBEsol": [15.7, 15.0], "LDA": [16.5, 15.8]}, "reversed_state's_energy_meV_per_formula_unit": {"r²SCAN+rVV10": 3.3, "r²SCAN": 3.2, "PBEsol": 2.8, "LDA": 3.1}, "r²SCAN+rVV10": {"tetragonal_minimum": "yes", "anions'_mean_travel_against_the_cations_A": 0.571, "effective_charge_of_an_anion_over_that_travel_e": -1.98, "images": {"charge_switched_uC_per_cm2": [0.0, 6.9, 13.7, 21.1, 28.5, 34.9, 54.6, 66.9, 74.5, 86.9, 95.2, 102.2, 109.1], "energy_meV_per_formula_unit": [0.0, 9.4, 31.8, 56.1, 70.4, 73.6, 67.4, 71.4, 74.3, 60.4, 34.6, 12.5, 3.3], "largest_force_left_eV_per_A": 0.04}}, "top": {"r²SCAN+rVV10": {"a_b_c_A": [5.199, 4.996, 5.11], "angles_deg": [90.4, 90.0, 90.0], "volume_per_cation_site_A3": 33.18, "by_element": {"Ce": {"coordination": 7.4, "bond_A": 2.276, "bader_charge_e": 2.42}, "Hf": {"coordination": 6.5, "bond_A": 2.123, "bader_charge_e": 2.73}, "O": {"coordination": 3.2, "bond_A": 2.131, "bader_charge_e": -1.36}}, "mean_anion_shifts_from_fluorite_A": {"tetragonal_along_a": 0.274, "polar_along_c": -0.095, "antipolar_along_c": -0.065}, "mean_stress_in_the_plane_GPa": -4.8}, "gap_eV": {"r²SCAN+rVV10": 2.67, "HSE06": 4.23}}}, "with the layers changing roles": {"motion": "The spacer layers turn polar as the polar ones turn into spacers. Halfway is the Pbcn structure, or the tetragonal one where the antipolar shift vanishes.", "barrier_meV_per_formula_unit": {"r²SCAN+rVV10": 74.4, "r²SCAN": 74.6, "PBEsol": 66.9, "LDA": 63.5, "HSE06": 67.9}, "polarisation_uC_per_cm2": {"r²SCAN+rVV10": 54.5, "r²SCAN": 52.7, "PBEsol": 54.5, "LDA": 56.4}, "steepest_slope_as_a_field_there_and_back_MV_per_cm": {"r²SCAN+rVV10": [17.3, 17.4], "r²SCAN": [17.3, 17.3], "PBEsol": [16.5, 16.5], "LDA": [16.1, 16.1]}, "reversed_state's_energy_meV_per_formula_unit": {"r²SCAN+rVV10": 0.0, "r²SCAN": 0.0, "PBEsol": 0.0, "LDA": 0.0}, "antipolar_shift_near_halfway_A": {"r²SCAN+rVV10": 0.01, "r²SCAN": 0.0, "PBEsol": 0.0, "LDA": 0.0}, "r²SCAN+rVV10": {"anions'_mean_travel_against_the_cations_A": 0.571, "effective_charge_of_an_anion_over_that_travel_e": -1.98, "images": {"charge_switched_uC_per_cm2": [0.0, 8.1, 16.9, 26.0, 34.9, 44.0, 56.0, 66.0, 74.1, 83.1, 92.1, 100.9, 109.1], "energy_meV_per_formula_unit": [0.0, 13.1, 43.3, 67.6, 74.4, 71.4, 68.9, 71.8, 74.4, 67.5, 43.7, 13.1, 0.0], "largest_force_left_eV_per_A": 0.03}}, "top": {"r²SCAN+rVV10": {"a_b_c_A": [5.199, 4.996, 5.108], "angles_deg": [89.8, 89.9, 90.0], "volume_per_cation_site_A3": 33.16, "by_element": {"Ce": {"coordination": 7.3, "bond_A": 2.274, "bader_charge_e": 2.42}, "Hf": {"coordination": 6.5, "bond_A": 2.124, "bader_charge_e": 2.73}, "O": {"coordination": 3.2, "bond_A": 2.131, "bader_charge_e": -1.36}}, "mean_anion_shifts_from_fluorite_A": {"tetragonal_along_a": 0.273, "polar_along_c": -0.093, "antipolar_along_c": 0.063}, "mean_stress_in_the_plane_GPa": -4.9}, "gap_eV": {"r²SCAN+rVV10": 2.71, "HSE06": 4.27}}}, "across the cation planes": {"motion": "The threefold oxygens go on through a plane of cations, by the Pbcm structure. That moves charge the opposite way to the other two routes.", "barrier_meV_per_formula_unit": {"r²SCAN+rVV10": 157.5, "r²SCAN": 171.4, "PBEsol": 157.1, "LDA": 153.4, "HSE06": 182.0}, "polarisation_uC_per_cm2": {"r²SCAN+rVV10": 68.9, "r²SCAN": 70.0, "PBEsol": 69.0, "LDA": 69.2}, "steepest_slope_as_a_field_there_and_back_MV_per_cm": {"r²SCAN+rVV10": [19.7, 19.6], "r²SCAN": [20.2, 20.3], "PBEsol": [20.1, 20.2], "LDA": [21.3, 20.7]}, "reversed_state's_energy_meV_per_formula_unit": {"r²SCAN+rVV10": -0.1, "r²SCAN": -0.1, "PBEsol": -0.2, "LDA": -0.2}, "r²SCAN+rVV10": {"anions'_mean_travel_against_the_cations_A": 0.706, "effective_charge_of_an_anion_over_that_travel_e": -2.02, "images": {"charge_switched_uC_per_cm2": [0.0, 8.3, 19.0, 30.9, 42.4, 53.1, 62.9, 91.4, 112.8, 129.6, 137.7], "energy_meV_per_formula_unit": [0.0, 11.2, 46.5, 94.5, 132.7, 152.7, 157.5, 139.9, 68.3, 10.9, -0.1], "largest_force_left_eV_per_A": 0.06}}, "top": {"r²SCAN+rVV10": {"a_b_c_A": [5.199, 4.996, 5.034], "angles_deg": [90.0, 89.9, 90.0], "volume_per_cation_site_A3": 32.69, "by_element": {"Ce": {"coordination": 6.6, "bond_A": 2.261, "bader_charge_e": 2.4}, "Hf": {"coordination": 6.4, "bond_A": 2.124, "bader_charge_e": 2.72}, "O": {"coordination": 3.2, "bond_A": 2.122, "bader_charge_e": -1.35}}, "mean_anion_shifts_from_fluorite_A": {"tetragonal_along_a": 0.394, "polar_along_c": 0.601, "antipolar_along_c": 0.605}, "mean_stress_in_the_plane_GPa": -1.3}, "gap_eV": {"r²SCAN+rVV10": 2.32, "HSE06": 3.94}}}}, "easiest_uniform_route": {"r²SCAN+rVV10": "by the tetragonal structure or with the layers changing roles (within 2 meV)", "r²SCAN": "by the tetragonal structure or with the layers changing roles (within 2 meV)", "PBEsol": "by the tetragonal structure or with the layers changing roles (within 2 meV)", "LDA": "with the layers changing roles or by the tetragonal structure (within 2 meV)", "HSE06": "by the tetragonal structure or with the layers changing roles (within 2 meV)"}, "lowest_free_path_found": {"search": "PET-MAD relaxed 14 paths, towards 3 reversed states. The one that was kept, by its r²SCAN+rVV10 top, began as the route across the cation planes, taken by single rows of oxygen. It has 8 high summits in PET-MAD, of which r²SCAN+rVV10 refined 2.", "barrier_meV_per_formula_unit": {"r²SCAN+rVV10": 39.1, "r²SCAN": 39.3, "PBEsol": 36.4, "LDA": 39.5, "HSE06": 41.6}, "PET-MAD": {"deepest_well_on_the_way_under_both_polar_states_meV_per_formula_unit": 38}, "r²SCAN+rVV10": {"barrier_eV_per_cell": 1.25, "barrier_over_the_lowest_uniform_one": 0.53, "rows_of_oxygen_at_the_top": {"under a fifth of the way": 0, "on their way": 4, "over four fifths of the way": 4}}, "top": {"r²SCAN+rVV10": {"a_b_c_A": [5.199, 4.996, 5.12], "angles_deg": [87.7, 89.9, 90.0], "volume_per_cation_site_A3": 33.22, "by_element": {"Ce": {"coordination": 6.6, "bond_A": 2.248, "bader_charge_e": 2.41}, "Hf": {"coordination": 6.7, "bond_A": 2.122, "bader_charge_e": 2.72}, "O": {"coordination": 3.3, "bond_A": 2.124, "bader_charge_e": -1.35}}, "mean_anion_shifts_from_fluorite_A": {"tetragonal_along_a": 0.306, "polar_along_c": 0.865, "antipolar_along_c": 0.862}, "mean_stress_in_the_plane_GPa": -4.3}, "gap_eV": {"r²SCAN+rVV10": 2.48, "HSE06": 4.14}}}, "changes": {"from": "HfO2 with Ce on 6.25% of the cation sites, as a (001) film at 0% biaxial strain", "the barrier to uniform reversal by the tetragonal structure, in meV per formula unit": {"r²SCAN+rVV10": -0.6, "PBEsol": -1.7, "LDA": -3.1, "HSE06": -2.0, "methods_agree_on_the_sign": "too close to tell among these, but there is no value in r²SCAN", "note": "The other case's record lists a doubt on this."}, "the barrier to uniform reversal with the layers changing roles, in meV per formula unit": {"r²SCAN+rVV10": -0.5, "r²SCAN": 0.2, "PBEsol": -1.6, "LDA": -3.1, "HSE06": -2.0, "methods_agree_on_the_sign": "too close to tell"}, "the barrier to uniform reversal across the cation planes, in meV per formula unit": {"r²SCAN+rVV10": -9.1, "r²SCAN": -9.1, "PBEsol": -11.2, "LDA": -10.0, "HSE06": -14.6, "methods_agree_on_the_sign": "yes"}, "the barrier on the lowest free path found, in meV per formula unit": {"r²SCAN+rVV10": -0.1, "r²SCAN": 0.1, "PBEsol": 1.0, "LDA": 1.9, "HSE06": -0.1, "methods_agree_on_the_sign": "too close to tell"}, "the polarisation that reverses by the tetragonal structure, in μC/cm²": {"r²SCAN+rVV10": 3.0, "r²SCAN": 3.3, "PBEsol": 2.9, "LDA": 2.5, "methods_agree_on_the_sign": "yes"}, "the polarisation that reverses across the cation planes, in μC/cm²": {"r²SCAN+rVV10": -0.5, "r²SCAN": -0.8, "PBEsol": -0.4, "LDA": 0.0, "methods_agree_on_the_sign": "too close to tell"}}, "r²SCAN+rVV10_structure_at_the_top_by_the_tetragonal_structure": {"cell_A": [[10.398, 0.0, 0.0], [0.0, 9.991, 0.0], [-0.005, -0.069, 10.22]], "fractional_positions": {"Ce": "0.9968 0.0015 0.0205; 0.2527 0.5020 0.2707", "Hf": "0.9957 0.0036 0.5246; 0.0050 0.2488 0.2766; 0.0033 0.2529 0.7718; 0.9945 0.5051 0.0236; 0.9951 0.5014 0.5241; 0.0028 0.7511 0.2751; 0.0050 0.7454 0.7716; 0.2546 0.0010 0.2741; 0.2562 0.0065 0.7741; 0.2463 0.2494 0.0213; 0.2458 0.2480 0.5257; 0.2546 0.5036 0.7749; 0.2484 0.7528 0.0215; 0.2427 0.7496 0.5274; 0.4963 0.0015 0.0264; 0.4928 0.0033 0.5257; 0.5078 0.2455 0.2759; 0.5078 0.2488 0.7758; 0.4986 0.5009 0.0235; 0.4936 0.5047 0.5283; 0.5081 0.7477 0.2778; 0.5041 0.7496 0.7768; 0.7554 0.0031 0.2783; 0.7521 0.0014 0.7728; 0.7431 0.2478 0.0282; 0.7441 0.2487 0.5260; 0.7561 0.5019 0.2751; 0.7546 0.5023 0.7759; 0.7413 0.7473 0.0252; 0.7433 0.7463 0.5259", "O": "0.1508 0.1277 0.1484; 0.1010 0.1160 0.3919; 0.1482 0.1161 0.6405; 0.1114 0.1277 0.8865; 0.0938 0.3697 0.1381; 0.1468 0.3635 0.3960; 0.0935 0.3681 0.6390; 0.1576 0.3719 0.8897; 0.1409 0.6264 0.1351; 0.0990 0.6245 0.3992; 0.1464 0.6180 0.6447; 0.1018 0.6201 0.8911; 0.1043 0.8700 0.1485; 0.1598 0.8676 0.3904; 0.0901 0.8648 0.6360; 0.1537 0.8699 0.8860; 0.3991 0.1299 0.1501; 0.3518 0.1314 0.4001; 0.3969 0.1326 0.6506; 0.3562 0.1327 0.8989; 0.3533 0.3814 0.1234; 0.4098 0.3805 0.3879; 0.3413 0.3880 0.6310; 0.4095 0.3894 0.8768; 0.4002 0.6351 0.1444; 0.3609 0.6391 0.4055; 0.3962 0.6319 0.6525; 0.3526 0.6322 0.8984; 0.3449 0.8882 0.1305; 0.4108 0.8905 0.3788; 0.3416 0.8876 0.6325; 0.4029 0.8856 0.8837; 0.6463 0.1145 0.1459; 0.6032 0.1141 0.3960; 0.6461 0.1192 0.6454; 0.6030 0.1197 0.8966; 0.5950 0.3628 0.1355; 0.6602 0.3601 0.3821; 0.5934 0.3662 0.6354; 0.6573 0.3678 0.8876; 0.6477 0.6153 0.1449; 0.6043 0.6130 0.3953; 0.6459 0.6183 0.6469; 0.6028 0.6204 0.8955; 0.5924 0.8623 0.1345; 0.6593 0.8607 0.3836; 0.5905 0.8661 0.6361; 0.6524 0.8684 0.8876; 0.8885 0.1377 0.1544; 0.8528 0.1323 0.4015; 0.8979 0.1327 0.6483; 0.8504 0.1344 0.8943; 0.8432 0.3891 0.1290; 0.9056 0.3880 0.3816; 0.8436 0.3859 0.6332; 0.9079 0.3876 0.8806; 0.8968 0.6312 0.1504; 0.8522 0.6329 0.3990; 0.8952 0.6317 0.6481; 0.8514 0.6289 0.9011; 0.8421 0.8794 0.1385; 0.9092 0.8899 0.3804; 0.8386 0.8902 0.6253; 0.8960 0.8786 0.8730"}}, "run_times": ["tighter r²SCAN+rVV10 relaxations of the phases in our DFT code, 7 runs (96 atoms): 58 to 317 s each on 8 vCPUs (AMD EPYC, Intel Xeon).", "one route's r²SCAN+rVV10 relaxations and elastic bands in our DFT code, with starts and steps from PET-MAD, 3 runs (96 atoms): 1,281 to 1,746 s each on 4 vCPUs (AMD EPYC).", "a search for paths with PET-MAD, and its r²SCAN+rVV10 saddles in our DFT code (96 atoms): 1,204 s on 8 vCPUs (AMD EPYC).", "a search for paths with PET-MAD, and its r²SCAN+rVV10 saddles in our DFT code (96 atoms): 1,252 s on 16 vCPUs (AMD EPYC).", "r²SCAN+rVV10 single points in our DFT code, with a search for lower electronic states and Bader charges (96 atoms): 1,842 s on 8 vCPUs (AMD EPYC).", "the phases, bands and saddle relaxed again in r²SCAN, in our DFT code, with steps from PET-MAD (96 atoms): 2,573 s on 8 vCPUs (Intel Xeon).", "tighter r²SCAN relaxations of the phases in our DFT code (96 atoms): 697 s on 8 vCPUs (Intel Xeon).", "r²SCAN single points in our DFT code, with a search for lower electronic states (96 atoms): 1,028 s on 8 vCPUs (Intel Xeon).", "the phases, bands and saddle relaxed again in PBEsol, in our DFT code, with steps from PET-MAD (96 atoms): 1,664 s on 8 vCPUs (Intel Xeon).", "tighter PBEsol relaxations of the phases in our DFT code (96 atoms): 507 s on 8 vCPUs (Intel Xeon).", "PBEsol single points in our DFT code, with a search for lower electronic states (96 atoms): 1,116 s on 8 vCPUs (Intel Xeon).", "the phases, bands and saddle relaxed again in LDA, in our DFT code, with steps from PET-MAD (96 atoms): 1,918 s on 8 vCPUs (Intel Xeon).", "tighter LDA relaxations of the phases in our DFT code (96 atoms): 256 s on 8 vCPUs (Intel Xeon).", "LDA single points in our DFT code, with a search for lower electronic states (96 atoms): 494 s on 8 vCPUs (Intel Xeon).", "HSE06 single points in our DFT code, with a search for lower electronic states (96 atoms): 4,954 s on 16 vCPUs (Intel Xeon).", "r²SCAN+rVV10 single points in our DFT code, with a search for lower electronic states and Berry phases (96 atoms): 1,935 s on 8 vCPUs (AMD EPYC).", "r²SCAN single points in our DFT code, with a search for lower electronic states and Berry phases (96 atoms): 2,698 s on 8 vCPUs (Intel Xeon).", "PBEsol single points in our DFT code, with a search for lower electronic states and Berry phases (96 atoms): 1,889 s on 8 vCPUs (Intel Xeon).", "LDA single points in our DFT code, with a search for lower electronic states and Berry phases (96 atoms): 3,512 s on 8 vCPUs (Intel Xeon)."]}